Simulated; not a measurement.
{"formula": "Ti2Rh2Au", "space_group": "P4/mbm", "property": "plasma frequency and Fermi velocity", "method": {"name": "r²SCAN", "program": "The DFT code and BoltzTraP2 26.3.1", "known_error": "In our tests on 28 metals, its plasma frequencies missed the measured ones by 13% in the median and were mostly too high, most of all in the magnets Fe and FeSn, at 1.7 and 2.6 times the measured."}, "notes": ["BoltzTraP2 interpolated the bands from 864 irreducible k-points. The sums over the Fermi surface are at 300 K, without spin–orbit coupling. The plasma frequency is Drude's, unscreened. All electrons are taken to have one mean free path λ, which isn't calculated. Correlations that make electrons heavier are left out."], "structure": {"cell": {"a": 7.261, "c": 2.95}, "sites": [["Ti", "4g", 0.1627, 0.6627, 0], ["Rh", "4h", 0.3639, 0.8639, 0.5], ["Au", "2b", 0, 0, 0.5]], "relaxed_in": "r²SCAN", "starting_structure": "a calculated one from the Alexandria database"}, "values": {"plasma_frequency_eV": 3.77, "rms_fermi_velocity_1e5_m_per_s": 3.61, "resistivity_times_mean_free_path_1e-16_ohm_m2": 13.6, "lowest_plasma_frequency_eV": 3.56, "highest_plasma_frequency_eV": 4.16, "resistivity_times_mean_free_path_along_best_axis_1e-16_ohm_m2": 11.2, "resistivity_times_mean_free_path_along_worst_axis_1e-16_ohm_m2": 15.2}, "ground_state": {"method": "r²SCAN", "program": "dft", "energy_above_hull_meV_per_atom": 57, "magnetic_order": "none"}, "notes_on_the_results": {"notes": ["The plasma frequency is 3.56 eV in the ab plane and 4.16 along c, with a root mean square of 3.77. On their own k-mesh, these sums have 0.65 states per eV and atom at the Fermi level.", "The resistivity times λ is 15.2 × 10⁻¹⁶ Ω m² in the ab plane and 11.2 along c, with a harmonic mean of 13.6."]}, "run_times": {"this_property": ["r²SCAN single point with band energies (10 atoms, 288 k-points, bands at 66 k-points): 19 s on 4 vCPUs (AMD EPYC).", "r²SCAN single point with band energies, 6 runs (10 atoms, 288 k-points): from 8 s (bands at 330 k-points) to 21 s (bands at 864 k-points) on 16 vCPUs (AMD EPYC), summing to 74 s.", "BoltzTraP2, band interpolation and Boltzmann transport, 4 runs (10 atoms): from 6 s (9 bands, 66 irreducible k-points) to 10 s (10 bands, 864 irreducible k-points) on 4 vCPUs (AMD EPYC), summing to 29 s.", "Together these used 23 vCPU-minutes."]}}